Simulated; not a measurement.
{"formula": "Zr2Pt2AlSb", "space_group": "I-42d", "property": "large polarons", "method": {"name": "r²SCAN, by Fröhlich's model and Feynman's solution of it, from the band masses, the Born charges and the vibrations at Γ", "program": "dft", "known_error": "In our tests on six simple semiconductors and halides, the electrons' coupling lay within 20% of the value that follows from measurements in five (listed by Devreese, arXiv:cond-mat/0004497) and was half of it in CuCl (whose measured phonon we took from memory), and holes, edges of d or f bands and compounds of Pb, Bi or Po weren't tested."}, "notes": ["Spin–orbit coupling is left out. Where an edge is made of the levels of Pt or Sb, other than s levels, it can change that carrier's mass severalfold, and the other values change with the mass.", "Masses are in electron masses, at the polar phonons' energy from each band edge, and α is the Fröhlich coupling. The model leaves out short-range forces, which can trap a carrier whatever its α.", "Here k is in the reciprocal vectors of the cell that is given.", "The remaining notes are on the crystal's structure and ground state.", "In an intermetallic compound, boride, carbide or silicide of a transition metal, the gap in r²SCAN can be too wide as well as too narrow.", "With spin–orbit coupling a gap in r²SCAN is usually too narrow, so it needn't be nearer the real one than the gap without."], "caution": "Some of these results are doubtful; see the notes after them.", "values": {"electron_frohlich_coupling": null, "electron_polaron_binding_meV": null, "electron_polaron_mass_m_e": null, "hole_frohlich_coupling": 0.528, "hole_polaron_binding_meV": 14, "hole_polaron_mass_m_e": 2.4, "mean_longitudinal_polar_phonon_meV": 26}, "structure": {"cell": {"a": 6.3, "c": 12.602}, "sites": [["Zr", "8c", 0, 0, 0.2459], ["Pt", "8d", 0.2382, 0.25, 0.125], ["Al", "4a", 0, 0, 0], ["Sb", "4b", 0, 0, 0.5]], "relaxed_in": "r²SCAN", "starting_structure": "a calculated one from the Open Quantum Materials Database"}, "ground_state": {"method": "r²SCAN", "program": "dft", "energy_above_hull_meV_per_atom": 0, "magnetic_order": "none"}, "notes_on_the_results": {"notes": ["ε∞ is 15.83 and ε₀ is 20.2, and 1/ε∞ − 1/ε₀, as a mean over directions, is 0.0138. The longitudinal polar modes that screen most lie between 24 and 35 meV.", "Electrons, at Γ: the conductivity mass is 0.92, and α uses ⟨√m⟩² = 0.91. Summed over the polar modes, α is 0.30, and with a mean phonon of 26 meV the length √(ħ/2mω) is 12.7 Å. The polaron is bound by 7.9 meV, and its mass is 0.96. None of these numbers for the electrons counts as a value, since in r²SCAN another valley at a point near k = (0.07, 0, 1), or a flat stretch of the band, lies within 0.05 eV of their edge, and the model leaves that out.", "Holes, at Γ: the conductivity mass is 2.2, and α uses ⟨√m⟩² = 2.8, over 2 bands. Summed over the polar modes, α is 0.53, and with a mean phonon of 26 meV the length √(ħ/2mω) is 7.3 Å. The polaron is bound by 13.7 meV, and its mass is 2.4. With the band's anisotropy, the coupling adds to the polaron's mass, to first order, as α = 0.59 would in a round band. By direction and band, the masses run from about 0.33 to 13 or more, so one mass stands for them only roughly.", "Each band within 0.12 eV of an edge is calculated out to 0.4 Å⁻¹ from it, and interpolated smoothly between the calculated directions. The conductivity mass is from the carriers' mean squared speed in those bands, by Boltzmann's weights. Their kT is set to two fifths of the phonons' energy, so that a parabolic band's current would be carried at that energy.", "For the coupling and the range of masses, a band is taken as a parabola in each direction, which understates α and the polaron's mass where it flattens further out. Where it doesn't reach the phonons' energy, the parabola is fitted where it comes nearest to that, and is rough. In the coupling, a split-off band counts by its Boltzmann factor at 300 K, or is left out if it's over 0.04 eV away and flat in some direction. A polaron's mass is the conductivity mass times the factor that Feynman's whole solution gives for the ellipsoid that best fits its band.", "With so narrow a calculated gap, ε∞ and a light band's mass can be far off, and the polarons' values with them."]}, "run_times": {"this_property": ["r²SCAN DFPT Γ-point phonons, permittivity and Born charges with their ground state (12 atoms, 5×5×5 k-mesh, further k-points of its own for the field's response): 52 s on 16 vCPUs (AMD EPYC).", "r²SCAN single point with band energies, 3 runs (12 atoms, 36 k-points): from 10 s (bands at 7 k-points) to 29 s (bands at 49 k-points) on 4 vCPUs (AMD EPYC), summing to 55 s.", "r²SCAN single point with band energies (12 atoms, 36 k-points, bands at 169 k-points): 51 s on 4 vCPUs (Intel Xeon).", "Together these used 21 vCPU-minutes."]}}